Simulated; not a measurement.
{"fragment": "BH2OH", "formula": "BH3O", "face": "Mo(111)", "about": "Part of a network of reactions for the thermal atomic layer deposition of Mo on itself. The slab was cut from the crystal at rev-vdW-DF2's lattice (a = 3.149 Å), and is 9.7 Å thick, with its lowest 50% of atoms held. In rev-vdW-DF2 its surface energy is 8% above that of the lowest face that was tried, (110). In rev-vdW-DF2's tests of this slab with Cl, CO and an adatom, a finer k-mesh than the energies' moved an energy of adsorption by up to 0.03 eV (1.5%), a wider cell (where the site was the same) by 0.010 eV (0.6%), and more held layers by 0.06 eV (3.7%), where the percentages are of those energies' mean size.", "method": "Plane-wave PAW DFT. rev-vdW-DF2 made the structures and vibrations, from starts that learned potentials proposed, and r²SCAN+rVV10, optB88-vdW and RPBE are single points on those structures. optB88-vdW is close kin to rev-vdW-DF2, so their agreement shows little, and RPBE has no dispersion, so it binds large fragments too weakly. A star marks what is adsorbed. Each fragment is alone in its cell on a clean face, where a film that grows is crowded and rough. Energies are electronic, with no zero-point energy unless they say so. The slab is Mo84, with its lowest 42 atoms held, in a cell of 1.20 nm² by 25 Å, with a dipole correction. Its k-mesh is 2×2 shifted for structures and 3×3 shifted for energies, which are extrapolated from a Gaussian smearing of 0.2 eV. Each energy had a search for lower electronic states. rev-vdW-DF2's also tested for a magnet, and the other methods have spin only where it found one. Free molecules and solids were relaxed in rev-vdW-DF2 too, in cells and meshes of their own, and each method has one cutoff for them and the slab. Atoms count as bonded within 1.22 times the sum of their covalent radii plus 0.1 Å, and hollows of different stacking aren't told apart. Wavenumbers are with the slab held still, so by the reduced mass the stretch of a bond to one of its atoms is too low, by up to about half where that atom is much the lighter.", "search": "The learned potential PET-MAD relaxed 40 starts, which were made by docking it at random sites. It then tried 16 changes to the lowest. Another learned potential relaxed 96 more starts. DFT relaxed 5 of the proposed structures.", "known_errors": ["Against 9 binding energies of H, O and small molecules on Ru, Rh and Ir, derived from measurements, the mean absolute error was 0.33 eV (29% of the mean size) in rev-vdW-DF2, 0.49 (43%) in r²SCAN+rVV10, 0.33 (29%) in optB88-vdW and 0.29 (25%) in RPBE. In rev-vdW-DF2, all of them were too strong. RPBE's error is mostly that of NH₃ and two alkanes, which it binds too weakly or not at all. In rev-vdW-DF2, 7 differences between them of over 0.2 eV (0.61 on average) were 25% off, and 100% had the right sign. So rev-vdW-DF2 missed our pass mark (0.2 eV and 25%, with differences under 50% off and 85% right in sign). Trends between faces are barely tested. No measured case had a halogen, a precursor or a large ligand, or was on Mo or a compound.", "A random 75 early fragments were searched again, about three times as hard and from another seed. In rev-vdW-DF2 that found a state over 0.1 eV lower (3% of a mean formation energy) in 6 of them, by at most 0.8 eV. The larger ones among them had had about 50 to 65 starts on PET-MAD, where later ones have 112."], "first_starts_that_became_something_else_on_PET-MAD": {"BHOH* + H*": 3}, "adsorption_energy_eV": {"reaction": "BH2OH(g) → BH2OH*", "rev-vdW-DF2": -1.91, "r²SCAN+rVV10": -2.19, "optB88-vdW": -1.76, "RPBE": -1.16, "range": "1.03 eV, 59% of their mean size (0.43 eV without RPBE)", "signs": "agree"}, "formation_energy_eV": {"reaction": "BH3(g) + H2O(g) → BH2OH* + H2(g)", "rev-vdW-DF2": -3.35, "r²SCAN+rVV10": -3.6, "optB88-vdW": -3.21, "RPBE": -2.46, "range": "1.14 eV, 36% of their mean size (0.39 eV without RPBE)", "signs": "agree"}, "desorption": {"about": "Whole, by detailed balance with an ideal gas, assuming that every collision sticks with no barrier, on 15 sites a nm². It may react sooner. The adsorbate's atoms vibrate harmonically on a rigid slab, with imaginary modes and those under 50 cm⁻¹ raised to that, which understates the entropy of what is loosely bound.", "°C": [200, 300, 400], "rev-vdW-DF2_zero_point_change_on_adsorbing_eV": -0.03, "free_energy_of_adsorption_at_10_Pa_eV": {"rev-vdW-DF2": [-0.68, -0.42, -0.16], "r²SCAN+rVV10": [-0.96, -0.7, -0.44], "optB88-vdW": [-0.53, -0.27, -0.01], "RPBE": [0.07, 0.33, 0.59]}, "log10_rate_constant_per_s": {"rev-vdW-DF2": [-3.1, 0.4, 2.9], "r²SCAN+rVV10": [-6.1, -2.0, 0.8], "optB88-vdW": [-1.5, 1.8, 4.0], "RPBE": [4.9, 7.0, 8.5], "range": [11.0, 9.0, 7.7], "range_without_RPBE": [4.6, 3.8, 3.2]}}, "in_rev-vdW-DF2": {"bonded": "B to 3 Mo; H to 1 Mo (×2); O to 1 Mo", "bonds_to_the_slab_Å": {"B1–Mo(s)": [2.41, 2.55, 2.57], "H2–Mo(s)": [1.91], "H3–Mo(s)": [1.92], "O4–Mo(s)": [2.19]}, "own_bonds_Å": {"B1–H2": 1.32, "B1–H3": 1.32, "B1–O4": 1.53, "O4–H5": 0.98}, "bader_charge_e": -0.82, "bader_charges_e": {"B1": 1.05, "H2": -0.55, "H3": -0.56, "O4": -1.32, "H5": 0.56}, "work_function_eV": {"clean": 4.27, "with_it": 4.11}, "d_band_centre_of_the_bonded_atoms_when_clean_eV": -0.14, "largest_move_of_a_slab_atom_Å": 0.07, "wavenumbers_cm-1": "133 178 300 311 378 449 652 729 846 1006 1271 1416 1677 1739 3583", "poses_and_their_eV_above_it_on_the_structures_mesh": [["B to 3 Mo; H to 1 Mo (×2); O to 1 Mo", 0.0], ["B to 3 Mo; H to 1 Mo (×2); O to 1 Mo", 0.09], ["B to 3 Mo; H to 1 Mo (×2); O to 1 Mo", 0.13]], "structure_Å": "B1 0.00 0.00 0.92; H2 -0.71 -0.95 1.49; H3 1.15 -0.32 1.49; O4 -0.43 1.25 1.69; H5 0.26 1.55 2.30; Mo(s) -0.06 0.21 -1.48; Mo(s) -1.71 -1.68 0.03; Mo(s) 2.40 -0.25 0.03; Mo(s) -0.91 2.61 0.04"}, "run_times": ["a search for a fragment's poses with the learned potential PET-MAD (89 atoms): 268 s on 16 vCPUs (Intel Xeon).", "relaxations with a learned potential, and not DFT (89 atoms): 19 s on one shared H100.", "rev-vdW-DF2 relaxation of a slab, 6 runs (84 to 89 atoms): 71 to 469 s each on 16 vCPUs (AMD EPYC, Intel Xeon).", "rev-vdW-DF2 single point on a slab, with a search for lower electronic states, 3 runs (84 to 89 atoms): 55 to 929 s each on 16 vCPUs (AMD EPYC, Intel Xeon).", "r²SCAN+rVV10 single point on a slab, with a search for lower electronic states, 2 runs (84 to 89 atoms): 183 to 201 s each on 16 vCPUs (AMD EPYC).", "optB88-vdW single point on a slab, with a search for lower electronic states, 2 runs (84 to 89 atoms): 81 to 166 s each on 16 vCPUs (AMD EPYC, Intel Xeon).", "RPBE single point on a slab, with a search for lower electronic states, 2 runs (84 to 89 atoms): 168 to 172 s each on 16 vCPUs (Intel Xeon).", "rev-vdW-DF2 force constants of an adsorbate by finite differences in the DFT code (89 atoms): 846 s on 16 vCPUs (Intel Xeon)."]}